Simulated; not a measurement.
{"material": "A free film of non-polar orthorhombic (Pbcn) HfO2 with (111) faces, 4 layers of cations thick, at its crystal's own lattice, bare", "series": ["A free film of HfO2 with faces that come from the fluorite cube's {111}, 4 layers of cations thick, at its crystal's own lattice, bare. What changes is the phase and its face.", "A free film of non-polar orthorhombic (Pbcn) HfO2 with (111) faces, at its crystal's own lattice, bare. What changes is the thickness.", "A free film of a compound in the phase non-polar orthorhombic (Pbcn) with (111) faces, 4 layers of cations thick, at its crystal's own lattice, bare. What changes is the compound."], "method": "Plane-wave PAW DFT in VASP 6.6.1, with static nuclei and a 600 eV cutoff, on a neutral periodic film of Hf16O32 with 14 Å of vacuum and a dipole correction. It was cut from the crystal's r²SCAN+rVV10 structure (indexed on a cell of 4.899, 5.708 and 5.204 Å at 90.0°, 90.0° and 90.0°), with a face of 7.148 × 7.523 Å at 116.5°. Energies are on a 1×2 k-mesh that is shifted off Γ. Levels are on a 2×2 one with Γ, which can miss a band's edge, and so are HSE06's energies, as differences from r²SCAN+rVV10's. One-shot HSE06 is HSE06's energy and levels on r²SCAN+rVV10's orbitals, without self-consistency. There is no vibrational energy, substrate or electrode. The learned potential PET-MAD, with an electrostatic term of ours, relaxed 272 arrangements of a face on 1 cut between the layers of cations, with the inside held, and then 24 whole films. It also relaxed 16 starts made from the forms that like films take at another thickness or strain, in a smaller cell or in a like compound. With steps from PET-MAD, r²SCAN+rVV10 relaxed 5 structures, and this is the lowest that keeps the phase. The others ended +0.01, -1.24, -1.24 and -1.24 eV from it. No larger cell was searched, and no other phase unless this film or a like one fell into it. Every atom was free, with no symmetry. The other functionals' values are single points on that structure and on its crystal's. By our own marks, a film keeps its phase if at most a twentieth of its middle layers' bonds break, as few are new, and as vectors they lie within 0.35 Å of the crystal's on average. A bond that moves by over 1.2 Å counts as broken.", "known_errors": ["r²SCAN+rVV10's bare surface energies, as means over Wulff shapes, against 17 measured on oxides, nearly all by calorimetry on powders: 28% off on average (our mark is 25%), and 7 are too large in size; the changes between them are 79% off (mark 50%), and 37 of 49 go the right way. This missed our marks. The measurements disagree too: monoclinic ZrO2 has 3.45 J/m² by its heat of solution (Radha et al., 2009), and 1.93 by that of adsorbing water (Drazin and Castro, 2015).", "r²SCAN+rVV10's shifts of the outer atoms, against 18 from diffraction on TiO2, Al2O3, MgO and ZnO: 64% off on average (our mark is 40%), and 12 are too large in size; 16 of 18 have the right sign. This missed our marks.", "The crystals' ionisation energies in HSE06, one-shot or self-consistent, against 9 from photoemission on oxides and GaN: 7% off on average (our mark is 10%), and 3 are too large in size; the changes between them are 71% off (mark 50%), and 24 of 27 go the right way. This missed our marks.", "A search with twice the effort, from another seed, found a lower form, by over 0.02 J/m², in 0 of 40 bare films that keep their phase. The largest gain was 0.00 J/m², or 0% of their mean surface energy.", "The records give the forms so found, but a film with no such start may have missed as much.", "In PBEsol, Quantum ESPRESSO's energies for each area differ from VASP's by 1.1% on average, in 82 of our bare films.", "On average over the 348 of our bare HfO2 films that had both, one-shot HSE06 differs from self-consistent HSE06 by 0.3% in the energy for each area, +0.05 eV (+0.6%) in the ionisation energy and +0.13 eV (+2.5%) in the gap.", "Another code, our DFT code, with its own PAW files, puts the polar, antipolar and tetragonal crystals' r²SCAN+rVV10 energies over the monoclinic's within 2.1 meV per cation of VASP's, and within 3.5%."], "doubts": ["Some of these results are doubtful; see the notes after them."], "thickness_at_the_crystal's_density_nm": 1.21, "r²SCAN+rVV10_phase": "Of the 66 bonds that its middle has as cut, it has broken 0, and it has made 0 new. As vectors they lie 0.10 Å from the crystal's. The coordination there is 5.9. So it keeps its phase. It is only metastable, as another film that was found lies 1.24 eV a cell (77 meV per cation) lower in r²SCAN+rVV10, at the same lattice. Of the 66 bonds that that one's middle has as cut, it has broken 0, and it has made 10 new. As vectors they lie 0.46 Å from the crystal's. The coordination there is 6.6. So it has left its phase, as it was cut. Of the compound's crystals that we calculated, each turned and strained to fit, the nearest to its middle is monoclinic (P2₁/c), with the atoms a root-mean-square 0.12 Å off, and the next is non-polar orthorhombic (Pbcn), at 0.39 Å.", "energies": {"about": "The film's energy over that of its crystal, for the area of its two faces, so it's their mean.", "surface_energy_J_per_m2": {"r²SCAN+rVV10": 1.707, "r²SCAN": 1.49, "PBEsol": 1.373, "LDA": 1.575, "one-shot HSE06": 1.358, "spread_as_percent_of_the_main_value": 20}, "the_compound's_usual_phase": "monoclinic (P2₁/c)", "the_film's_energy_over_that_phase's_crystal_meV_per_cation": {"r²SCAN+rVV10": 761.3, "r²SCAN": 651.9, "PBEsol": 648.7, "LDA": 776.1, "one-shot HSE06": 575.3}, "its_own_crystal's_part_of_that_meV_per_cation": {"r²SCAN+rVV10": 120.4, "r²SCAN": 92.7, "PBEsol": 133.1, "LDA": 184.9, "one-shot HSE06": 65.4}}, "r²SCAN+rVV10_stress": {"about": "The film's stress beyond its crystal's, as the mean of its two faces. It's positive where a face would shrink, and x is along the cell's first axis.", "surface_stress_N_per_m": {"xx": 1.71, "yy": 1.67, "xy": -0.57}}, "levels_eV": {"the_top's_vacuum_over_the_bottom's": {"r²SCAN+rVV10": 0.0, "r²SCAN": 0.0, "PBEsol": 0.0, "LDA": 0.0}, "about_the_edges": "Against the vacuum beside each face. The film's own edges are its last filled and first empty levels, wherever in the film they lie. The crystal's edges are those of the bulk, placed by the mean potential at the middle layers' cations, so they leave out surface states and confinement.", "the_film's_own_edges": {"r²SCAN+rVV10": {"top": {"ionisation_energy": 7.04, "electron_affinity": 2.48}, "bottom": {"ionisation_energy": 7.04, "electron_affinity": 2.48}, "gap": 4.56}, "one-shot HSE06": {"top": {"ionisation_energy": 7.79, "electron_affinity": 2.1}, "bottom": {"ionisation_energy": 7.79, "electron_affinity": 2.1}, "gap": 5.69}}, "the_crystal's_edges": {"r²SCAN+rVV10": {"top": {"ionisation_energy": 7.85, "electron_affinity": 2.47}, "bottom": {"ionisation_energy": 7.85, "electron_affinity": 2.47}, "gap": 5.39}, "one-shot HSE06": {"top": {"ionisation_energy": 8.59, "electron_affinity": 2.0}, "bottom": {"ionisation_energy": 8.59, "electron_affinity": 1.99}, "gap": 6.59}}}, "r²SCAN+rVV10_structure": {"about": "Coordinations are Hoppe's effective ones, with their weighted bond lengths. An anion's charge is Bader's, with its hydrogens'. A face's anions are those down to 1.2 Å under its outer layer of cations.", "space_group_within_0.05_A": "P-1", "its_cut_leaves_two_like_faces": true, "the_crystal": {"coordination": 5.9, "bond_A": 2.081, "bader_charge_e": 2.67, "anions": ["8 O on 3 cations at 2.09 Å, -1.33 e"]}, "layers_of_cations_from_the_top": {"coordination": [4.9, 5.9, 5.9, 4.9], "bond_A": [2.046, 2.079, 2.079, 2.046], "bader_charge_e": [2.61, 2.67, 2.67, 2.61]}, "spacings_between_them_A": [3.017, 3.036, 3.017], "their_changes_from_the_crystal's_percent": [-0.3, 0.3, -0.3], "each_face's_anions_and_any_foreign_ones_inside": {"top": ["3 O on 2 cations at 1.98 Å, -1.26 e", "4 O on 3 cations at 2.12 Å, -1.35 e"], "bottom": ["3 O on 2 cations at 1.98 Å, -1.26 e", "4 O on 3 cations at 2.12 Å, -1.35 e"]}, "cell_A": [[7.148, 0.0, 0.0], [-3.358, 6.731, 0.0], [0.0, 0.0, 25.4]], "fractional_positions": {"O": "0.0975 0.3796 0.7239; 0.7183 0.4136 0.7132; 0.5499 0.7171 0.7099; 0.1279 0.7837 0.6910; 0.9381 0.0077 0.6797; 0.5217 0.0654 0.6512; 0.3562 0.3722 0.6425; 0.9779 0.4106 0.6277; 0.7584 0.6637 0.6077; 0.3779 0.6964 0.5968; 0.1944 0.9982 0.5901; 0.7881 0.0573 0.5654; 0.6018 0.2924 0.5550; 0.1881 0.3479 0.5305; 0.0180 0.6559 0.5235; 0.6345 0.6830 0.5097; 0.4206 0.9474 0.4903; 0.0372 0.9744 0.4765; 0.8671 0.2825 0.4695; 0.4534 0.3380 0.4450; 0.2671 0.5730 0.4346; 0.8608 0.6322 0.4099; 0.6774 0.9339 0.4033; 0.2968 0.9665 0.3923; 0.0773 0.2198 0.3723; 0.6990 0.2582 0.3575; 0.5335 0.5648 0.3488; 0.1170 0.6225 0.3203; 0.9274 0.8465 0.3090; 0.5054 0.9131 0.2901; 0.3368 0.2165 0.2868; 0.9577 0.2505 0.2761", "Hf": "0.8283 0.2305 0.6861; 0.7943 0.6839 0.6858; 0.2723 0.5986 0.6771; 0.2451 0.0840 0.6652; 0.4739 0.9754 0.5708; 0.4650 0.4772 0.5688; 0.9179 0.3742 0.5501; 0.9122 0.8681 0.5493; 0.1430 0.7622 0.4507; 0.1373 0.2562 0.4500; 0.5902 0.1531 0.4312; 0.5813 0.6550 0.4292; 0.8100 0.5463 0.3348; 0.7829 0.0317 0.3229; 0.2610 0.9462 0.3142; 0.2269 0.3998 0.3139"}}, "notes_on_the_results": {"doubts": ["Any faces with which it leaves its phase are passed over, so its faces needn't be those that it has at other thicknesses.", "No barrier towards the lower film was calculated, so this one may only rest on a shoulder on the way there."]}, "run_times": ["a crystal's r²SCAN+rVV10 relaxation in VASP, with steps from PET-MAD, 3 runs (12 to 24 atoms): 415 to 482 s each on 16 vCPUs (AMD EPYC).", "a search of the faces with the learned potential PET-MAD, 2 runs (48 atoms): 215 to 312 s each on 16 vCPUs (AMD EPYC).", "a film's r²SCAN+rVV10 relaxation in VASP, with steps from PET-MAD, 5 runs (48 atoms): 372 to 1,438 s each on 16 vCPUs (AMD EPYC, Intel Xeon).", "relaxations with the learned potential PET-MAD, 2 runs (48 atoms): 62 to 69 s each on 8 vCPUs (AMD EPYC).", "a film's single points in VASP, in r²SCAN+rVV10, r²SCAN, PBEsol and the LDA, with Bader's charges by critic2 (48 atoms): 792 s on 16 vCPUs (AMD EPYC).", "a film's one-shot HSE06 single point in VASP, after one in r²SCAN+rVV10 (48 atoms): 782 s on 16 vCPUs (AMD EPYC).", "a crystal's single points in VASP, in r²SCAN+rVV10, r²SCAN, PBEsol and the LDA, with Bader's charges by critic2 (12 atoms): 211 s on 8 vCPUs (AMD EPYC).", "a crystal's one-shot HSE06 single point in VASP, after one in r²SCAN+rVV10, 3 runs (12 atoms): 135 to 242 s each on 8 vCPUs (AMD EPYC).", "a crystal's single points in VASP, in r²SCAN+rVV10, r²SCAN, PBEsol and the LDA, with Bader's charges by critic2, 2 runs (12 atoms): 176 to 228 s each on 16 vCPUs (AMD EPYC).", "a crystal's r²SCAN+rVV10 relaxation in VASP, with steps from PET-MAD, 6 runs (12 atoms): 264 to 519 s each on 8 vCPUs (AMD EPYC)."]}